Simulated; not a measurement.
{"formula": "Ca2SiO4", "space_group": "C2/c", "property": "spin–orbit splittings at the band edges", "method": {"name": "r²SCAN with spin–orbit coupling", "program": "dft", "known_error": "In our tests on 11 semiconductors with no atom heavier than tellurium, r²SCAN's split-off energies were typically 5% under the measured ones (in Carrier and Wei, arXiv:cond-mat/0403409), while its gaps are usually too narrow, and its spin splittings have had only one test against measurement (Sakano et al., arXiv:1205.3005)."}, "notes": ["The bands, and so the gap, were made self-consistent with spin–orbit coupling, with no atom moved.", "The crystal has an inversion, which with time reversal keeps every level twofold, so no band's spins are split.", "The remaining notes are on the crystal's structure and ground state.", "The gap in r²SCAN is typically 20 to 30% too narrow, by our tests."], "values": {"r²SCAN_gap_without_the_coupling_eV": 5.0, "r²SCAN_gap_with_the_coupling_eV": 5.0, "valence_top_at": "Γ", "conduction_bottom_at": "Γ", "valence_spin_splitting_meV": 0, "valence_spin_splitting_coefficient_α_eV_Å": 0, "conduction_spin_splitting_meV": 0, "conduction_spin_splitting_coefficient_α_eV_Å": 0}, "structure": {"cell": {"a": 16.389, "b": 5.401, "c": 9.981, "beta": 124.71}, "sites": [["Ca", "4c", 0.25, 0.25, 0], ["Ca", "4e", 0, 0.6378, 0.25], ["Ca", "8f", 0.1638, 0.2349, 0.5924], ["Si", "8f", 0.1066, 0.2107, 0.2099], ["O", "8f", 0.0053, 0.306, 0.4068], ["O", "8f", 0.1159, 0.0781, 0.767], ["O", "8f", 0.1677, 0.3934, 0.3704], ["O", "8f", 0.1706, 0.2228, 0.1279]], "relaxed_in": "r²SCAN", "starting_structure": "a calculated one from the Alexandria database"}, "ground_state": {"method": "r²SCAN", "program": "dft", "energy_above_hull_meV_per_atom": 57, "magnetic_order": "none"}, "notes_on_the_results": {"notes": ["Without the coupling, neither edge is a threefold level that lies clear of the other bands, so no split-off energy is given.", "The remaining notes are on the crystal's structure and ground state.", "The crystal lies 57 meV per atom above another structure of this formula, a measured one (COD 9014595) in space group Pnma."]}, "run_times": {"this_property": ["r²SCAN+SOC single point with band energies (28 atoms, 36 k-points, with a search for the band edges over many further k-points): 31 s on 16 vCPUs (AMD EPYC)."]}}